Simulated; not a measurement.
{"formula": "LaNbO4", "space_group": "I4_1/a", "property": "surface energy and band edges", "of": {"face": "(0 0 1)", "termination": "2 O, with LaNb at 1.00 Å beneath it as cut"}, "method": {"name": "r²SCAN on a slab, with HSE06 for the band edges that are marked so", "program": "dft", "known_error": "In our tests on ten faces, ionisation energies were on average 0.4 eV off in HSE06 and 0.8 in r²SCAN, and up to 1.1 and 1.7 too low (MgO), and seven faces' affinities 0.3 and 0.4 eV off on average, and up to 0.9 and 1.2; the surface energy is untested."}, "notes": ["The band edges are the crystal's own, and leave out the face's states in the gap.", "The cut breaks 13.7 La–O (2.51 Å) bonds per nm², for the two new faces together.", "The slab is bare and stoichiometric. A learned potential (PET-OMat) chose its cut and starting positions, from which r²SCAN relaxed it, with its middle held. A reconstruction may have been missed.", "The remaining notes are on the crystal's structure and ground state.", "In a wide-gap oxide of Ti, V, Nb, Ta, Mo or W, the gap in r²SCAN is typically 0 to 15% below the measured edge of absorption, by our tests."], "structure": {"origin_choice": 2, "cell": {"a": 5.406, "c": 11.625}, "sites": [["La", "4a", 0, 0.25, 0.125], ["Nb", "4b", 0, 0.25, 0.625], ["O", "16f", 0.1609, 0.0067, 0.7109]], "relaxed_in": "r²SCAN", "starting_structure": "a calculated one from the Materials Project", "slab": {"atoms": 36, "thickness_A": 17.4, "surface_cell": {"a": 5.41, "b": 5.41, "gamma": 90.0}}}, "values": {"surface_energy_J_per_m2": 0.81, "ionisation_energy_eV": 7.34, "electron_affinity_eV": 2.66, "ionisation_energy_hse06_eV": 8.07, "electron_affinity_hse06_eV": 2.29, "gap_at_face_eV": 4.5, "filled_surface_states_above_valence_top_eV": 0.18, "tensile_surface_stress_averaged_over_directions_N_per_m": 1.6, "outer_atoms_move_out_from_slab_middle_A": {"O": -0.13}}, "ground_state": {"method": "r²SCAN", "program": "dft", "energy_above_hull_meV_per_atom": 0, "magnetic_order": "none"}, "run_times": {"this_property": ["The learned potential PET-OMat, first guess at the structure, which DFT may not use (12 atoms): 8 s on 4 vCPUs (AMD EPYC).", "The learned potential PET-OMat, screening and relaxations of candidate slabs, 3 runs (at most 128 atoms): from 59 s (1 face) to 7.8 min (12 faces) on 16 vCPUs, summing to 11 min.", "r²SCAN relaxation in a fixed cell, 6 runs (9 k-points, cell with vacuum): from 13 s (24 atoms, 9 steps) to 36 s (72 atoms, 7 steps) on 16 vCPUs, summing to 2.0 min.", "r²SCAN single point, 6 runs: from 9 s (12 atoms, 80 k-points) to 21 s (24 atoms, 16 k-points, cell with vacuum) on 4 vCPUs (AMD EPYC), summing to 82 s.", "r²SCAN single point, 6 runs (cell with vacuum): from 10 s (48 atoms, 9 k-points) to 19 s (72 atoms, 9 k-points) on 16 vCPUs (AMD EPYC), summing to 77 s.", "r²SCAN single point with band energies, 3 runs (cell with vacuum): from 33 s (36 atoms, 16 k-points, bands at 38 k-points) to 56 s (60 atoms, 12 k-points, bands at 29 k-points) on 16 vCPUs (AMD EPYC), summing to 2.3 min.", "r²SCAN single point with band energies, 2 runs (12 atoms, bands at 1 k-point): 5 s (32 k-points) and 6 s (4×4×4 k-mesh) on 4 vCPUs (AMD EPYC).", "HSE06 single point with band energies (12 atoms, 32 k-points, bands at 4 k-points): 16 s on 16 vCPUs (AMD EPYC).", "HSE06 single point, 3 runs (cell with vacuum): from 4.8 min (24 atoms, 9 k-points) to 51 min (48 atoms, 4 k-points) on 16 vCPUs, summing to 62 min.", "Together these used 21 vCPU-hours.", "These runs were for 3 cuts of its faces together."]}}